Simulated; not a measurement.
{"formula": "Co3RhIr12", "space_group": "P4/mmm", "property": "Mössbauer parameters", "of": {"nucleus": "193Ir"}, "method": {"name": "r²SCAN", "program": "dft", "known_error": "These runs use the DFT code's usual PAW data, as the ground state did."}, "notes": ["The hyperfine field rests on the calculated magnetic order, leaves out its orbital and dipolar parts, which can be as large, and isn't given as a value. It has hardly been tested at this nucleus, and may be several times off.", "Spin–orbit coupling is left out, which can move the gradients at and beside Ir. In our tests it moved some heavy elements' by next to nothing, and Bi's in Bi₂Se₃ by over half.", "The gradients are those of the magnetic state, whose order, uneven filling of the orbitals or slight distortion can give a site a gradient or an asymmetry that the structure's symmetry forbids.", "A range runs over a site's atoms, which the magnetic state makes differ.", "The remaining notes are on the crystal's structure and ground state.", "r²SCAN puts the magnetic metals Cr, Fe and Co too low in energy beside many of their compounds, so one that has been made can seem unstable, most of all where that element is among its competing phases.", "r²SCAN can give a metal moments that are too large, or that the real one lacks, and can choose the wrong order."], "caution": "Some of these results are doubtful; see the notes after them.", "values": {"sites": {"Ir1": {"isomer_shift_mm_per_s": 0.44, "quadrupole_splitting_mm_per_s": -1.32, "Vzz_1e21_V_per_m2": -8.54, "asymmetry": 0.08, "Vzz_axis": "along c", "contact_hyperfine_field_T": null}, "Ir2": {"isomer_shift_mm_per_s": 0.3, "quadrupole_splitting_mm_per_s": -0.25, "Vzz_1e21_V_per_m2": -1.55, "asymmetry": 0.43, "Vzz_axis": "along c", "contact_hyperfine_field_T": null}, "Ir3": {"isomer_shift_mm_per_s": 0.41, "quadrupole_splitting_mm_per_s": -1.32, "Vzz_1e21_V_per_m2": -8.58, "asymmetry": 0.03, "Vzz_axis": "along c", "contact_hyperfine_field_T": null}, "Ir4": {"isomer_shift_mm_per_s": {"from": 0.37, "to": 0.42}, "quadrupole_splitting_mm_per_s": {"from": -1.52, "to": -1.16}, "Vzz_1e21_V_per_m2": {"from": -9.84, "to": -7.55}, "asymmetry": {"from": 0.02, "to": 0.05}, "Vzz_axis": "at right angles to c", "contact_hyperfine_field_T": null}, "Ir5": {"isomer_shift_mm_per_s": {"from": 0.34, "to": 0.35}, "quadrupole_splitting_mm_per_s": {"from": -0.76, "to": -0.74}, "Vzz_1e21_V_per_m2": {"from": -4.95, "to": -4.79}, "asymmetry": {"from": 0.08, "to": 0.11}, "Vzz_axis": "at right angles to c", "contact_hyperfine_field_T": null}}, "mean_isomer_shift_mm_per_s": 0.38}, "structure": {"cell": {"a": 3.796, "c": 15.182}, "sites": [["Co", "1a", 0, 0, 0], ["Co", "2g", 0, 0, 0.2485], ["Rh", "1b", 0, 0, 0.5], ["Ir", "1c", 0.5, 0.5, 0], ["Ir", "1d", 0.5, 0.5, 0.5], ["Ir", "2h", 0.5, 0.5, 0.2486], ["Ir", "4i", 0, 0.5, 0.1243], ["Ir", "4i", 0, 0.5, 0.373]], "relaxed_in": "r²SCAN", "starting_structure": "a calculated one from the Alexandria database"}, "ground_state": {"method": "r²SCAN", "program": "dft", "energy_above_hull_meV_per_atom": 36, "magnetic_order": "antiferromagnetic"}, "notes_on_the_results": {"notes": ["The parameters are for atoms at rest. Velocities are for the γ ray of 73 keV. The splitting has the sign of eQVzz, for the ground level's tabulated quadrupole moment Q of +751 mb (Stone, IAEA, INDC(NDS)-0833, 2021). A site's number counts its element's sites in the structure's order.", "At Ir1 the calculation gives a contact hyperfine field of zero.", "At Ir2, a coarser mesh of k-points changes the quadrupole splitting by 0.02 mm/s.", "At Ir2 the calculation gives a contact hyperfine field of zero.", "At Ir3 the calculation gives a contact hyperfine field of zero.", "At Ir4 the calculation gives a contact hyperfine field of size 0.0 to 2.7 T.", "At Ir5 the calculation gives a contact hyperfine field of size 0.0 to 8.2 T.", "By Löwdin's projections in the DFT code, Ir1's d orbitals hold 7.93 electrons, and dxy + dx²−y² − (dxz + dyz)/2 − dz² is +0.07, with z along the axis of Vzz; Ir3's d orbitals hold 7.92 electrons, and dxy + dx²−y² − (dxz + dyz)/2 − dz² is +0.07, with z along the axis of Vzz; Ir4's d orbitals hold 7.92 electrons, and dxy + dx²−y² − (dxz + dyz)/2 − dz² is +0.07, with z along the axis of Vzz. These counts move charge from anions to cations, so they compare only between sites with like neighbours, and to about 0.03 electron. A positive imbalance makes Vzz more positive, but uneven p orbitals, which aren't counted, often outweigh it.", "The isomer shift is against Ir metal, from the density at the nucleus by a straight line that is fitted to the measured shifts of 7 sites. So few sites make the known error itself unsure, and five of them are complex ions, which we calculated in salts of our own choice."]}, "run_times": {"this_property": ["r²SCAN single point with electric field gradients (32 atoms, 252 k-points, spin-polarised): 7.9 min on 16 vCPUs (Intel Xeon).", "r²SCAN single point with electric field gradients on a coarser k-mesh as a check (32 atoms, 112 k-points, spin-polarised): 2.2 min on 16 vCPUs (Intel Xeon).", "r²SCAN single point (32 atoms, 360 k-points, spin-polarised): 11 min on 16 vCPUs (Intel Xeon).", "Together these used 5.6 vCPU-hours."]}}